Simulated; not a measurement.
{"formula": "Mg3NbFe8", "space_group": "R3m", "property": "orbital make-up of the electronic states", "method": {"name": "r²SCAN, with Löwdin's projections of the states", "program": "our DFT code", "known_error": "In our tests on 61 crystals, our DFT code and VASP agreed within 0.05 eV on a centre and 1 point on a share nine times in ten, but another choice of orbitals often changes a share by 10 to 60% of itself, and typically moves a centre by 0.1 eV, or by 0.3 for an early metal's d and 0.7 for a metal's p."}, "notes": ["Our DFT code projects the states on free atoms' orbitals, made orthogonal by Löwdin's method, and our own script averages over energy, so counts and shares are approximate.", "A shell's centre is the mean energy of the middle 80% of its filled states, over all its element's atoms, and its marks are the means around their 10% and 90% points. Its count includes its share of the bonds, so a formally empty shell has one too.", "Energies are from the Fermi level, and states are counted down to −12 eV, or −17 for Nb 4d. A shell may have gaps between its marks, so its centre is a mean and needn't be a level. Weight in a distant band can pull a mark far out, and the centre too.", "Densities of states are of both spins, and are converged to about 5%, except beside narrow peaks and in dips. Those at the Fermi level are averaged over about 0.1 eV, so beside a steep edge they take in its tail.", "The rest of the states lies in shells that aren't named, such as most elements' outer s, or in no orbital, as between the atoms. Most metals' empty p shells aren't projected on, so their neighbours' counts and shares take in part of that weight.", "The remaining notes are on the crystal's structure and ground state.", "r²SCAN puts the magnetic metals Cr, Fe and Co too low in energy beside many of their compounds, so one that has been made can seem unstable, most of all where that element is among its competing phases.", "r²SCAN can give a metal moments that are too large, or that the real one lacks, and can choose the wrong order."], "values": {"filled_shells": {"Nb 4d": {"electrons_per_atom": 4.5, "centre_eV": -2.36, "lower_mark_eV": -4.3, "upper_mark_eV": -0.6}, "Fe 3d": {"electrons_per_atom": 6.8, "centre_eV": -2.38, "lower_mark_eV": -4.1, "upper_mark_eV": -0.7}}, "states_at_the_fermi_level_per_eV_per_atom": 0.65, "mean_states_per_eV_per_atom_in_ranges_from_the_fermi_level": {"−1.5 to 0 eV": 1.11, "−0.3 to 0 eV": 0.79, "0 to 0.3 eV": 0.58, "0 to 1.5 eV": 0.63}, "shares_at_the_fermi_level_percent": {"Fe 3d": 63, "Nb 4d": 9, "the rest": 28}, "states_at_the_fermi_level_per_eV_per_atom_of_its_element": {"Nb 4d": 0.71, "Fe 3d": 0.62}}, "structure": {"cell": {"a": 4.92, "c": 24.078}, "sites": [["Mg", "3a", 0, 0, 0], ["Mg", "3a", 0, 0, 0.1249], ["Mg", "3a", 0, 0, 0.4989], ["Nb", "3a", 0, 0, 0.6237], ["Fe", "3a", 0, 0, 0.3117], ["Fe", "3a", 0, 0, 0.8124], ["Fe", "9b", 0.166, 0.834, 0.8962], ["Fe", "9b", 0.1672, 0.8328, 0.3942]], "relaxed_in": "r²SCAN", "starting_structure": "a calculated one from the Alexandria database"}, "ground_state": {"method": "r²SCAN", "program": "our DFT code", "energy_above_hull_meV_per_atom": 106, "magnetic_order": "ferrimagnetic"}, "notes_on_the_results": {"notes": ["Within 1.5 eV of the Fermi level the density of states, per eV and atom and averaged over about 0.1 eV, is highest (1.61) at −1.10 eV. Within 1.5 eV of the Fermi level it is lowest (0.54) at +1.00 eV."]}, "run_times": {"this_property": ["Our DFT code, r²SCAN single point with density of states (12 atoms, 9×9×9 k-mesh, 16×16×16 k-mesh for the density of states, spin-polarised): 2.3 min on 16 vCPUs (AMD EPYC)."]}}